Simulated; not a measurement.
{"formula": "Ba2NdAlO5", "space_group": "P2_1", "property": "refractive index and optical absorption", "method": {"name": "r²SCAN by independent particles, moved to HSE06's gap, without excitons, local fields, phonons or spin–orbit coupling", "program": "our DFT code"}, "notes": ["The 4f electrons of Nd are held in the core, so every transition from or to them is missing, and the real crystal can absorb light below these onsets.", "The remaining notes are on the crystal's structure and ground state.", "Nd is calculated as trivalent, with its 4f electrons held in the core, so their moment and levels are left out. Its PAW file is pslibrary's, regenerated with an added f projector that was set by agreement with VASP.", "The gap in r²SCAN is usually too narrow, but the 4f levels that are left out, above all Pr's and Tb's, can really lie inside a wide gap, and make the real one narrower still."], "values": {"refractive_index_at_long_wavelengths": 1.89, "electronic_permittivity": 3.56, "refractive_index_at_589_nm": 1.92, "refractive_index_at_589_nm_by_polarisation": {"at 48° from a": 1.9, "along b": 1.91, "at 20° from c": 1.95}, "birefringence_at_long_wavelengths": 0.045, "birefringence_at_589_nm": 0.048, "abbe_number": 39, "onset_of_direct_absorption_at_1_per_μm_eV": 5.57, "onset_above_band_gap_eV": 0.25, "onset_of_direct_absorption_at_10_per_μm_eV": 6.01, "direct_absorption_at_589_nm_per_μm": 0, "efficiency_of_an_ideal_solar_cell_0.5_μm_thick_by_direct_absorption_percent": 0.0}, "structure": {"cell": {"a": 7.371, "b": 6.145, "c": 7.567, "beta": 118.19}, "sites": [["Ba", "2a", 0.1379, 0, 0.3967], ["Ba", "2a", 0.2984, 0.5027, 0.1448], ["Nd", "2a", 0.4048, 0.4981, 0.6703], ["Al", "2a", 0.17, 0.9837, 0.8349], ["O", "2a", 0.0904, 0.5221, 0.3501], ["O", "2a", 0.2193, 0.016, 0.0862], ["O", "2a", 0.2305, 0.7143, 0.7981], ["O", "2a", 0.3156, 0.1716, 0.7759], ["O", "2a", 0.4988, 0.7655, 0.5144]], "relaxed_in": "r²SCAN", "starting_structure": "a calculated one from the Materials Project"}, "ground_state": {"method": "r²SCAN", "program": "our DFT code", "energy_above_hull_meV_per_atom": 14, "magnetic_order_without_4f_moments": "none"}, "notes_on_the_results": {"notes": ["Every transition is moved up by 0.86 eV, which makes the least direct gap 5.33 eV, as in HSE06. That is also its band gap, to within 0.02 eV.", "The transition across r²SCAN's least direct gap, at Γ, is weak: its Kane energy 2|p|²/m is 0.32 eV, as a mean over polarisations. The first transition at that point whose mean Kane energy is 1 eV or more lies 0.61 eV higher.", "Some polarisation reaches 1 per μm at 5.53 eV, and at 5.73 eV all of them do, a spread of 0.20 eV. The first polarisation lies at 3° from a and the last along b, 90° apart.", "Up to 12 eV, the mean ε₂, smoothed, has peaks of 4.6 at 7.9 eV and 3.8 at 10.8 eV.", "The onsets share the error of HSE06's gap. In our tests on crystals other than halides to which it gave 4 to 6 eV, HSE06 missed 14 measured band gaps by 0.4 eV on average, nearly always too narrow, and 28 edges of absorption by as much, either way."], "on_the_method": {"known_error": "We have no test with 4f electrons held in the core, and in our tests on 54 other crystals with direct gaps over 1.2 eV, it missed the refractive index measured below the gap by 3% on average."}}, "run_times": {"this_property": ["Our DFT code, HSE06 single point with band energies (18 atoms, 3×3×3 k-mesh, bands at 10 k-points): 3.5 min on 16 vCPUs (AMD EPYC).", "Our DFT code, r²SCAN single point with independent-particle optics, 2 runs (18 atoms, 60 k-points): 57 s (1 k-point for the optics, 64 empty bands) and 13 min (92 empty bands) on 4 vCPUs (AMD EPYC).", "Together these used 1.9 vCPU-hours."]}}